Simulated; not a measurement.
{"material": "Re(0001) on Ti-ended PbTiO₃(100) (tetragonal perovskite structure)", "family": "metal films on oxides and halides", "design": {"metal": "Re(0001)", "substrate": "PbTiO3(100):Ti"}, "interface": "Re(0001) on Ti-ended PbTiO₃(100) (tetragonal perovskite structure)", "metal_structure": "hcp", "model": "A clean film on a clean face, at 0 K. It is strained to a common cell with at least six of its atoms to a layer, and never to a smaller one or a multiple of that, even where the two lattices match, so it usually meets the face at many different sites. The work of adhesion is the work to part them, or twice the metal's surface energy if that is less. The contact angle follows from it by the Young–Dupré equation.", "method": "r²SCAN+rVV10 with PAW at 450 eV, in the DFT code. The learned potential PET-MAD searched for the face's reconstruction and the film's placing, and DFT relaxed the lowest that it found, with the ceramic's lower half held and the film's outer layers rigid. There is no dipole correction. Each material's crystal and surface energy, and an insulator's band edges, were calculated once beforehand, and aren't among this design's timed runs.", "check_against_measurements": {"summary": "The work of adhesion was compared with published wetting, mostly read at second hand (Harding 1970, Ogino 1973, Li 1992, Gladkikh 2015, and others). Nearly all is of liquid drops, whose works were divided by 0.78, the median ratio of the liquids' measured tensions to the calculated surface energies. On 46 pairs, changes were 0.73 J/m² off, against 0.84 for predicting none, but changes of substrate alone were no better than predicting none, and Fe, Co and Ni on silica came out about 1 J/m² too low. So the least change is supported only for a change of metal. A single contact angle, fitted to all pairs, does better, at 0.60. Pairs that reacted in the laboratory were left out, though some are allowed here, such as Ti on MgO. The angle was not scored, and the height and the barrier are unchecked. Three pairs that were found later, on Y₂O₃ and BaTiO₃, were missed by 0.4 to 0.6 J/m², and leave those figures nearly as they are. Only 16 of the listed crystals were compared, so the rest are unchecked, as are films of Sb, Bi and compounds.", "properties": {"work of adhesion": {"bar": "missed, with an error in a change of 0.73 J/m² where at most 0.45 was allowed, and 73% of signs right where 80% were needed", "least_change_taken_as_resolved": "0.8 J/m²"}}, "failed": {"a work of adhesion's change between two substrates": "an error in a change of 0.68 J/m², against a bar of 0.45 and 0.60 for predicting no change"}}, "warnings": ["This face's ending names its highest atoms, or an ionic crystal's highest cation, which needn't make up its whole outer plane.", "A barrier below about 1 eV may be no barrier at all, since r²SCAN's Fermi level stops near its own conduction edge, which lies up to 0.8 eV below HSE06's.", "There is no Hubbard U, and no spin unless the metal is a magnet, so electrons that pass to the oxide's cations are poorly described.", "There is no spin–orbit coupling, which weakens the bonds of metallic bismuth, and lowers the conduction edge of a compound of lead or bismuth."], "work_of_adhesion_J_per_m2": 1.92, "work_to_part_J_per_m2": 1.92, "work_to_part_before_sides_relax_J_per_m2": 2.75, "work_to_part_by_PET_MAD_J_per_m2": 1.69, "given_back_as_sides_relax_J_per_m2": {"film": 0.28, "ceramic": 0.55}, "contact_angle_degrees": 114, "metal_surface_energy_J_per_m2": 3.21, "ceramic_surface_energy_mean_of_both_faces_J_per_m2": 1.07, "first_layer_above_highest_ceramic_atom_angstrom": 2.14, "first_layer_to_nearest_ceramic_atom": {"Re–Ti": {"least_angstrom": 2.56, "mean_angstrom": 2.83, "film_atoms": 10, "film_atoms_near_the_least": 8, "near_means_within_angstrom": 0.35}, "Re–O": {"least_angstrom": 2.15, "mean_angstrom": 2.37, "film_atoms": 10, "film_atoms_near_the_least": 8, "near_means_within_angstrom": 0.35}, "Re–Pb": {"least_angstrom": 4.23, "mean_angstrom": 4.49, "film_atoms": 10, "film_atoms_near_the_least": 7, "near_means_within_angstrom": 0.35}}, "in_the_top_angstrom_of_a_cell_of_the_bare_face": "2 O and 1 Ti", "area_angstrom2": 65.3, "film_principal_strains": [0.0446, -0.0469], "angle_as_laid_between_film_shortest_in_plane_bond_and_face_shortest_repeat_degrees": 8.8, "k_mesh": [5, 2, 1], "electron_barrier_with_HSE06_edges_eV": 0.79, "ceramic_HSE06_gap_on_its_mesh_eV": 2.93, "barrier_range_over_the_middle_atoms_eV": 0.22, "barrier_definition": "The bulk's HSE06 conduction edge, lined up on the electrostatic potential at the slab's middle atoms, less the slab's r²SCAN+rVV10 Fermi level. The range is the span of those atoms' line-ups. That span is between single sites of a thin, relaxed slab, and isn't the mean's error. In 173 test designs the innermost atoms alone moved the mean by at most about 0.25 eV.", "bulk_HSE06_and_r2SCAN_edges_seconds_on_16_CPUs": 9, "crystals": ["PbTiO₃ is indexed in P4mm, with a = 3.874 Å, c = 4.215 Å, as DFT relaxed it. It started from the Crystallography Open Database's entry 2107521, which PET-MAD relaxed first."], "structure_relaxed_by_PET_MAD": {"cell_angstrom": [[3.874, 4.215, 0.0], [-7.749, 8.43, 0.0], [0.0, 0.0, 29.634]], "elements": ["Ti", "Ti", "Ti", "Ti", "O", "O", "O", "O", "O", "O", "O", "O", "Pb", "Pb", "Pb", "Pb", "O", "O", "O", "O", "Ti", "Ti", "Ti", "Ti", "O", "O", "O", "O", "O", "O", "O", "O", "Pb", "Pb", "Pb", "Pb", "O", "O", "O", "O", "Ti", "Ti", "Ti", "Ti", "O", "O", "O", "O", "O", "O", "O", "O", "Pb", "Pb", "Pb", "Pb", "O", "O", "O", "O", "Re", "Re", "Re", "Re", "Re", "Re", "Re", "Re", "Re", "Re", "Re", "Re", "Re", "Re", "Re", "Re", "Re", "Re", "Re", "Re", "Re", "Re", "Re", "Re", "Re", "Re", "Re", "Re", "Re", "Re", "Re", "Re", "Re", "Re", "Re", "Re", "Re", "Re", "Re", "Re"], "positions_angstrom": [[-1.837, 2.046, 15.227], [-1.999, 6.659, 15.174], [-5.886, 6.725, 15.162], [1.949, 2.127, 15.156], [2.258, 4.451, 15.269], [-2.299, 4.884, 15.359], [-1.415, 9.226, 15.377], [-6.13, 8.699, 15.22], [-0.013, 6.754, 15.376], [-3.746, 7.41, 15.292], [-3.898, 10.489, 15.207], [0.044, 2.616, 15.347], [-3.803, 4.286, 13.483], [-3.851, 8.51, 13.132], [-0.043, 0.009, 13.06], [-0.014, 4.153, 13.188], [-1.9, 2.61, 13.325], [-1.946, 6.919, 13.236], [-5.788, 6.855, 13.18], [1.897, 2.566, 13.211], [-1.984, 2.296, 11.269], [-1.913, 6.501, 11.274], [-5.775, 6.46, 11.246], [1.926, 2.246, 11.238], [1.934, 4.732, 11.331], [-1.891, 4.727, 11.343], [-1.926, 8.915, 11.25], [-5.866, 8.911, 11.25], [0.02, 6.826, 11.292], [-3.859, 6.848, 11.262], [-3.893, 11.031, 11.276], [-0.013, 2.662, 11.312], [-0.0, 8.407, 9.332], [-3.874, 8.407, 9.332], [-3.874, 12.622, 9.332], [-0.0, 4.192, 9.332], [-1.937, 2.609, 9.332], [-1.937, 6.824, 9.332], [-5.812, 6.824, 9.332], [1.937, 2.609, 9.332], [-1.937, 2.232, 7.343], [-1.937, 6.447, 7.343], [-5.812, 6.447, 7.343], [1.937, 2.232, 7.343], [1.939, 4.669, 7.339], [-1.935, 4.669, 7.339], [-1.935, 8.884, 7.339], [-5.81, 8.884, 7.339], [0.0, 6.845, 7.377], [-3.874, 6.845, 7.377], [-3.874, 11.06, 7.377], [0.0, 2.63, 7.377], [-0.003, 8.214, 5.5], [-3.878, 8.214, 5.5], [-3.878, 12.429, 5.5], [-0.003, 3.999, 5.5], [-1.937, 2.619, 5.501], [-1.937, 6.834, 5.501], [-5.811, 6.834, 5.501], [1.937, 2.619, 5.501], [-1.255, 16.982, 17.404], [-3.24, 14.928, 17.444], [-5.827, 15.304, 17.732], [-3.876, 17.419, 17.658], [-6.522, 17.755, 17.469], [-9.254, 18.124, 17.481], [-4.578, 19.88, 17.449], [-7.423, 20.285, 17.409], [-10.05, 20.925, 17.389], [-8.017, 22.958, 17.389], [-3.556, 13.337, 19.574], [-1.6, 15.449, 19.543], [-4.288, 15.882, 19.75], [-2.381, 17.954, 19.736], [-5.13, 18.436, 19.66], [-7.813, 18.853, 19.593], [-7.089, 16.33, 19.731], [-5.906, 20.947, 19.634], [-8.574, 21.375, 19.565], [-10.501, 19.282, 19.57], [-1.19, 16.992, 21.909], [-3.127, 14.885, 21.909], [-5.839, 15.306, 21.909], [-3.902, 17.414, 21.909], [-6.614, 17.835, 21.909], [-9.326, 18.257, 21.909], [-4.676, 19.943, 21.909], [-7.388, 20.364, 21.909], [-10.1, 20.786, 21.909], [-8.163, 22.893, 21.909], [-3.514, 13.34, 24.134], [-1.577, 15.447, 24.134], [-4.289, 15.868, 24.134], [-2.352, 17.976, 24.134], [-5.064, 18.397, 24.134], [-7.776, 18.819, 24.134], [-7.001, 16.29, 24.134], [-5.839, 20.926, 24.134], [-8.551, 21.348, 24.134], [-10.488, 19.24, 24.134]]}, "structure_relaxed_by_DFT": {"cell_angstrom": [[3.874, 4.215, 0.0], [-7.749, 8.43, 0.0], [0.0, 0.0, 29.634]], "elements": ["Ti", "Ti", "Ti", "Ti", "O", "O", "O", "O", "O", "O", "O", "O", "Pb", "Pb", "Pb", "Pb", "O", "O", "O", "O", "Ti", "Ti", "Ti", "Ti", "O", "O", "O", "O", "O", "O", "O", "O", "Pb", "Pb", "Pb", "Pb", "O", "O", "O", "O", "Ti", "Ti", "Ti", "Ti", "O", "O", "O", "O", "O", "O", "O", "O", "Pb", "Pb", "Pb", "Pb", "O", "O", "O", "O", "Re", "Re", "Re", "Re", "Re", "Re", "Re", "Re", "Re", "Re", "Re", "Re", "Re", "Re", "Re", "Re", "Re", "Re", "Re", "Re", "Re", "Re", "Re", "Re", "Re", "Re", "Re", "Re", "Re", "Re", "Re", "Re", "Re", "Re", "Re", "Re", "Re", "Re", "Re", "Re"], "positions_angstrom": [[-1.867, 2.019, 15.2], [-1.992, 6.668, 15.13], [-5.792, 6.705, 15.101], [1.966, 2.106, 15.109], [2.241, 4.419, 15.238], [-2.321, 4.906, 15.3], [-1.469, 9.172, 15.288], [-6.133, 8.677, 15.178], [-0.019, 6.71, 15.289], [-3.799, 7.347, 15.231], [-3.889, 10.492, 15.182], [0.05, 2.532, 15.254], [-3.795, 4.268, 13.427], [-3.816, 8.551, 13.124], [-0.033, -0.002, 13.114], [-0.017, 4.119, 13.211], [-1.901, 2.596, 13.282], [-1.96, 6.917, 13.197], [-5.804, 6.83, 13.167], [1.913, 2.541, 13.184], [-1.974, 2.279, 11.272], [-1.912, 6.492, 11.269], [-5.774, 6.467, 11.237], [1.933, 2.242, 11.234], [1.936, 4.717, 11.307], [-1.894, 4.717, 11.326], [-1.932, 8.916, 11.234], [-5.852, 8.902, 11.236], [0.017, 6.823, 11.268], [-3.865, 6.843, 11.245], [-3.887, 11.022, 11.255], [-0.008, 2.647, 11.29], [0.0, 8.407, 9.332], [-3.874, 8.407, 9.332], [-3.874, 12.622, 9.332], [0.0, 4.192, 9.332], [-1.937, 2.609, 9.332], [-1.937, 6.824, 9.332], [-5.812, 6.824, 9.332], [1.937, 2.609, 9.332], [-1.937, 2.232, 7.343], [-1.937, 6.447, 7.343], [-5.812, 6.447, 7.343], [1.937, 2.232, 7.343], [1.939, 4.669, 7.339], [-1.935, 4.669, 7.339], [-1.935, 8.884, 7.339], [-5.81, 8.884, 7.339], [0.0, 6.845, 7.377], [-3.874, 6.845, 7.377], [-3.874, 11.06, 7.377], [0.0, 2.63, 7.377], [-0.003, 8.214, 5.5], [-3.878, 8.214, 5.5], [-3.878, 12.429, 5.5], [-0.003, 3.999, 5.5], [-1.937, 2.619, 5.501], [-1.937, 6.834, 5.501], [-5.811, 6.834, 5.501], [1.937, 2.619, 5.501], [-1.269, 16.969, 17.362], [-3.277, 14.92, 17.381], [-5.824, 15.347, 17.671], [-3.865, 17.432, 17.632], [-6.534, 17.763, 17.416], [-9.294, 18.104, 17.488], [-4.578, 19.875, 17.387], [-7.448, 20.269, 17.351], [-10.081, 20.912, 17.373], [-8.048, 22.946, 17.36], [-3.574, 13.347, 19.527], [-1.622, 15.443, 19.5], [-4.317, 15.873, 19.669], [-2.392, 17.974, 19.649], [-5.145, 18.43, 19.598], [-7.84, 18.854, 19.546], [-7.112, 16.335, 19.648], [-5.927, 20.929, 19.557], [-8.611, 21.366, 19.514], [-10.538, 19.266, 19.524], [-1.168, 16.98, 21.85], [-3.105, 14.872, 21.85], [-5.817, 15.294, 21.85], [-3.88, 17.401, 21.85], [-6.592, 17.823, 21.85], [-9.304, 18.244, 21.85], [-4.655, 19.93, 21.85], [-7.367, 20.352, 21.85], [-10.079, 20.773, 21.85], [-8.142, 22.881, 21.85], [-3.492, 13.327, 24.075], [-1.555, 15.434, 24.075], [-4.267, 15.856, 24.075], [-2.33, 17.963, 24.075], [-5.042, 18.385, 24.075], [-7.754, 18.806, 24.075], [-6.979, 16.277, 24.075], [-5.817, 20.914, 24.075], [-8.529, 21.335, 24.075], [-10.466, 19.228, 24.075]]}, "run_times": ["search of a film's placings with PET-MAD (100 atoms): 235 s on 16 vCPUs (AMD EPYC).", "r²SCAN+rVV10 relaxation of a slab, 5 runs (40 to 100 atoms): 63 to 410 s each on 16 vCPUs (AMD EPYC).", "r²SCAN+rVV10 levels of a slab (100 atoms): 55 s on 16 vCPUs (AMD EPYC)."]}